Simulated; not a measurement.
{"conductor": "Hf (hcp)", "boundary": "(31-43) twin boundary", "disorientation_deg": 56, "series": ["The resistance of grain boundaries in Hf (hcp): twins by 180° about the boundary's normal", "The resistance of the (31-43) twin boundary in hcp conductors"], "method": "Landauer transmission at zero bias between two semi-infinite perfect crystals, from plane-wave PAW DFT in our DFT code, in r²SCAN, PBEsol, LAK (the meta-GGA of Lebeda, Aschebrock and Kümmel) and PBEsol+SOC (with spin–orbit coupling), all on one structure. The junction's potential comes from a slab of 156 atoms, with about 15 Å or more of each crystal, k-points that span 38 Å or more, a Gaussian smearing of 0.1 eV and no search for lower electronic states. Each crystal's potential comes from a bulk run of its own. The plane waves fade out smoothly around 330 eV in r²SCAN, 300 eV in PBEsol, 570 eV in LAK and 300 eV in PBEsol+SOC. The conductance per area, G, is averaged over the electrons' energies at 300 K, with the atoms at rest, and is summed over 633 inequivalent k-points in r²SCAN, which the program refined. With G₁ and G₂ the perfect crystals' ballistic conductances, the specific resistance is 1/G − (1/G₁ + 1/G₂)/2, a formula that takes the arriving electrons' directions to be randomised. 1 fΩ m² is 10⁻¹⁵ Ω m². In r²SCAN, PBEsol, LAK and PBEsol+SOC we left out the program's second self-consistent run, at 300 K and on refined k-points.", "structure_found_by": "The clean boundary is flat, ordered and at 0 K. 1,417 trials on interatomic potentials, ranked by the learned potential PET-MAD, proposed its forms. r²SCAN relaxed the best in a periodic bicrystal, whose boundaries are about 13 Å apart, and this is the lowest that ended soundly, or the simplest that ties with it. It was then set between two perfect crystals at r²SCAN's lattice, which were held at the offset of that bicrystal's grains, and r²SCAN relaxed the 25 Å between them again, in a slab with about 7 Å or more of each.", "tests": "On 15 ordered grain boundaries in 11 conductors, 25 Å of each crystal in the slab changed the resistance by at most 0.5%. Relaxing a region about 10 Å thicker around each of those boundaries changed its resistance by at most 2%. As a second code, SIESTA with TBtrans repeated 200 of our smaller ordered boundaries in PBEsol, on the same structures and by the same formula. Of those, 95 had a guest, and 183 were drawn at random. It gave no result on 2 more. Our DFT code's whole resistance differed from SIESTA's by a median 1.3%, and by at most 20%.", "lab_check": "This method missed its lab check. As a share of what measured polycrystals show for each boundary crossed, which is itself uncertain by up to twofold, the median resistance of clean coincidence boundaries was about 90% in Al, 20% in Cu and 20% in Ni. Against less certain measurements it was about 50% in Au and 80% in Mo. Aluminium's coherent twin resisted 9 times as much as in its one measurement, in each of two programs. Earlier studies by this method missed too, as real boundaries in bulk metals resisted more than the calculated ones.", "doubts": ["Some of these results are doubtful; see the notes after them."], "results": {"r²SCAN": {"specific_resistance_fOhm_m2": 3.35, "conductance_per_fOhm_m2": 0.1896, "perfect_crystal's_ballistic_conductance_per_fOhm_m2": 0.519, "percent_of_channels_reflected": 63.4, "program's_estimate_of_the_k_sum's_error_in_the_conductance_percent": 0.7}, "PBEsol": {"specific_resistance_fOhm_m2": 3.07, "conductance_per_fOhm_m2": 0.2023, "perfect_crystal's_ballistic_conductance_per_fOhm_m2": 0.532, "percent_of_channels_reflected": 62.0, "program's_estimate_of_the_k_sum's_error_in_the_conductance_percent": 0.7}, "LAK": {"specific_resistance_fOhm_m2": 3.72, "conductance_per_fOhm_m2": 0.176, "perfect_crystal's_ballistic_conductance_per_fOhm_m2": 0.51, "percent_of_channels_reflected": 65.5, "program's_estimate_of_the_k_sum's_error_in_the_conductance_percent": 0.8}, "PBEsol+SOC": {"specific_resistance_fOhm_m2": 3.06, "conductance_per_fOhm_m2": 0.2004, "perfect_crystal's_ballistic_conductance_per_fOhm_m2": 0.518, "percent_of_channels_reflected": 61.3, "program's_estimate_of_the_k_sum's_error_in_the_conductance_percent": 0.8}}, "range_across_methods_as_percent_of_their_mean": 20.1, "resistivity_that_one_such_boundary_across_a_line_every_10_nm_would_add_uOhm_cm": {"r²SCAN": 33.5, "PBEsol": 30.7, "LAK": 37.2, "PBEsol+SOC": 30.6}, "copper_calculated_likewise": {"boundary": "Σ5 (210)[001] symmetric tilt boundary", "specific_resistance_fOhm_m2": {"r²SCAN": 0.142, "PBEsol": 0.14, "LAK": 0.146}, "this_boundary's_over_that": {"r²SCAN": 24, "PBEsol": 22, "LAK": 25}}, "the_boundary": {"about": "In r²SCAN, for the clean boundary in the periodic bicrystal. A bond joins atoms within 3.84 Å. An atom is disturbed if its neighbours lie, as a root mean square, over a tenth of the shortest bond from their places in either grain. The grains are distorted even in their middles, so the bicrystal's two boundaries interact. ", "lattice_constants_A": [3.198, 3.198, 5.047], "energy_J_m2": 0.919, "excess_volume_A3_per_A2": 0.18, "repeat's_area_A2": 64.0, "the_boundary's_plane_is": "a glide plane", "disturbed_atoms_per_nm2": 31.3, "net_bonds_missing_per_nm2": 1.6, "shortest_distances_A": {"bicrystal": {"Hf–Hf": 2.87}, "bulk": {"Hf–Hf": 3.13}}}, "its_electrons": {"method": "r²SCAN", "percent_reflected_at_0.15_eV_below_the_Fermi_level_at_it_and_0.15_eV_above": [57, 64, 67]}, "structure": {"repeat_in_the_plane_A": [[5.9747, 0.0, 0.0], [1.6941, 10.7084, 0.0]], "lower_crystal": {"fills_the_heights_below_A": 0.089, "vectors_A": [[5.9747, 0.0, 0.0], [1.6941, 10.7084, 0.0], [-0.8561, 3.0015, 0.6988]], "atoms_A": [["Hf", 1.271, 8.39, 6.67], ["Hf", 4.258, 7.673, 6.087]]}, "atoms_between_A": [["Hf", 6.381, 2.792, 0.38], ["Hf", 2.539, 5.07, 0.494], ["Hf", 5.528, 5.796, 1.076], ["Hf", 1.687, 8.081, 1.197], ["Hf", 4.671, 8.798, 1.787], ["Hf", 5.112, 0.364, 1.895], ["Hf", 2.125, 1.089, 2.468], ["Hf", 4.257, 3.373, 2.6], ["Hf", 1.266, 4.092, 3.184], ["Hf", 3.405, 6.375, 3.287], ["Hf", 6.387, 7.087, 3.877], ["Hf", 2.537, 9.38, 4.012], ["Hf", 5.515, 10.104, 4.567], ["Hf", 5.986, 1.656, 4.678], ["Hf", 2.996, 2.37, 5.282], ["Hf", 5.096, 4.661, 5.412], ["Hf", 2.121, 5.412, 5.942], ["Hf", 4.266, 7.697, 6.073], ["Hf", 7.231, 8.399, 6.708], ["Hf", 3.399, 10.653, 6.843], ["Hf", 4.713, 0.67, 7.331], ["Hf", 0.856, 2.993, 7.425], ["Hf", 5.937, 5.934, 8.147], ["Hf", 3.811, 3.683, 8.157], ["Hf", 2.931, 6.67, 8.658], ["Hf", 5.075, 8.945, 8.959], ["Hf", 2.685, 1.193, 9.535], ["Hf", 2.104, 9.695, 9.574], ["Hf", 5.691, 1.929, 10.022], ["Hf", 1.388, 4.313, 10.573], ["Hf", 4.405, 5.283, 10.715], ["Hf", 6.82, 7.173, 10.901], ["Hf", 4.04, 8.297, 11.925], ["Hf", 3.541, 2.822, 11.972], ["Hf", 6.178, 10.611, 12.007], ["Hf", 1.5, 0.59, 12.17], ["Hf", 5.334, 5.944, 13.345], ["Hf", 2.343, 5.257, 13.508], ["Hf", 1.401, 8.176, 13.542], ["Hf", 6.181, 2.943, 13.589], ["Hf", 2.985, 1.819, 14.613], ["Hf", 2.265, 10.637, 14.799], ["Hf", 5.222, 9.667, 14.941], ["Hf", 3.551, 7.283, 15.492], ["Hf", 4.244, 4.341, 15.94], ["Hf", 6.52, 6.547, 15.979], ["Hf", 1.24, 3.59, 16.555], ["Hf", 5.071, 1.316, 16.856], ["Hf", 1.671, 9.037, 17.357], ["Hf", 2.103, 0.58, 17.367], ["Hf", 4.69, 8.347, 18.089], ["Hf", 2.573, 6.024, 18.183], ["Hf", 5.54, 5.299, 18.671], ["Hf", 3.397, 3.045, 18.807], ["Hf", 0.432, 2.343, 19.441], ["Hf", 4.261, 0.058, 19.572], ["Hf", 2.956, 10.015, 20.102], ["Hf", 6.83, 7.724, 20.232], ["Hf", 3.845, 7.01, 20.837], ["Hf", 1.68, 4.75, 20.947], ["Hf", 4.677, 4.026, 21.502], ["Hf", 2.552, 1.733, 21.638], ["Hf", 5.546, 1.02, 22.227], ["Hf", 5.1, 9.446, 22.33], ["Hf", 2.117, 8.727, 22.914], ["Hf", 5.959, 6.443, 23.046], ["Hf", 2.972, 5.718, 23.62], ["Hf", 0.836, 3.444, 23.727], ["Hf", 3.827, 2.727, 24.317], ["Hf", 1.693, 0.442, 24.439], ["Hf", 6.374, 10.424, 25.02], ["Hf", 4.241, 8.146, 25.135]], "upper_crystal": {"fills_the_heights_above_A": 25.425, "vectors_A": [[-5.9747, 0.0, 0.0], [-1.6941, -10.7084, 0.0], [0.8561, -3.0015, 0.6988]], "atoms_A": [["Hf", 6.398, 2.319, 19.427], ["Hf", 3.411, 3.035, 18.845]]}}, "notes_on_the_results": {"doubts": ["The bicrystal in which it was searched was distorted even in its grains' middles, so thicker grains may have another form."]}, "run_times": ["r²SCAN relaxation between two leads, in our DFT code (112 atoms): 311 s on 32 vCPUs (AMD EPYC).", "r²SCAN transmission in our DFT code (156 atoms): 246 s on one H100.", "PBEsol transmission in our DFT code (156 atoms): 196 s on one H100.", "LAK transmission in our DFT code (156 atoms): 252 s on one H100.", "PBEsol+SOC transmission in our DFT code (156 atoms): 1,268 s on one H100."]}